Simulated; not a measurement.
{"formula": "BaLa5S8", "space_group": "I-4", "property": "electric field gradients and quadrupole couplings", "method": {"name": "r²SCAN", "program": "dft", "known_error": "In our tests on 74 crystals, 83 quadrupole couplings of various elements lay typically 10% from the measured ones, and within 25% four times in five, though small ones can be far off."}, "notes": ["The gradients are for atoms at rest. Vzz is the tensor's principal value of largest size. A coupling is the size of eQVzz/h, for the isotope's tabulated quadrupole moment Q (Stone, IAEA, INDC(NDS)-0833, 2021). A site's number counts its element's sites in the structure's order."], "caution": "Some of these results are doubtful; see the notes after them.", "values": {"sites": {"Ba": {"Vzz_1e21_V_per_m2": 3.65, "asymmetry": 0.0, "isotope": "137Ba", "quadrupole_coupling_size_MHz": 20.9, "highest_NQR_line_MHz": 10.4}, "La1": {"Vzz_1e21_V_per_m2": 3.99, "asymmetry": 0.0, "Vzz_axis": "along c", "isotope": "139La", "quadrupole_coupling_size_MHz": 19.9, "highest_NQR_line_MHz": 4.26}, "La2": {"Vzz_1e21_V_per_m2": 6.98, "asymmetry": 0.46, "Vzz_axis": "at 87° to its shortest bond (to S)", "isotope": "139La", "quadrupole_coupling_size_MHz": 34.8, "highest_NQR_line_MHz": 7.29}, "S1": {"Vzz_1e21_V_per_m2": -1.8, "asymmetry": 0.56, "isotope": "33S", "quadrupole_coupling_size_MHz": 3.03, "highest_NQR_line_MHz": 1.59}, "S2": {"Vzz_1e21_V_per_m2": 1.85, "asymmetry": 0.72, "isotope": "33S", "quadrupole_coupling_size_MHz": 3.1, "highest_NQR_line_MHz": 1.68}}}, "structure": {"cell": {"a": 8.878, "c": 8.812}, "sites": [["Ba", "2a", 0, 0, 0], ["La", "2c", 0, 0.5, 0.25], ["La", "8g", 0.1272, 0.2509, 0.6275], ["S", "8g", 0.0743, 0.1804, 0.3089], ["S", "8g", 0.0769, 0.3343, 0.9473]], "relaxed_in": "r²SCAN", "starting_structure": "a guess, made by putting other elements into another crystal's structure, and relaxing or resizing it with learned potentials"}, "ground_state": {"method": "r²SCAN", "program": "dft", "energy_above_hull_meV_per_atom": 27, "magnetic_order": "none"}, "notes_on_the_results": {"notes": ["At Ba, S1 and S2, a coarser mesh of k-points may change the gradient by up to a quarter, or by 0.04 × 10²¹ V/m² where it is small.", "The remaining notes are on the crystal's structure and ground state.", "The ground state's Fermi level lies about 0.4 eV above a gap of about 2.4 eV, with 1 electron between them for every 14 atoms."]}, "run_times": {"this_property": ["r²SCAN single point with electric field gradients, 2 runs (14 atoms): 12 s (256 k-points) and 22 s (500 k-points) on 16 vCPUs (AMD EPYC)."]}}